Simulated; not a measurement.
{"formula": "Ba3PtSe2", "space_group": "Immm", "property": "infrared spectrum", "method": {"name": "r²SCAN+rVV10, from the harmonic vibrations at Γ and the Born charges, with the response to a field in r²SCAN", "program": "dft", "known_error": "In our tests of r²SCAN on 200 measured infrared and Raman lines of 41 crystals, half of the frequencies were within 1.6% and nine in ten within 7%, soft ones worst, but no intensity was compared with a measurement."}, "notes": ["By symmetry, the optical modes are 2Ag + 2B2g + 2B3g, seen in Raman spectra alone; and 3B1u + 3B2u + 3B3u, seen in infrared spectra alone.", "Only a few kinds of bond are examined in naming a mode's motion, so it may also stretch others.", "The lines are at their harmonic, transverse frequencies. Stability away from Γ wasn't calculated. Intensities are areas, averaged over directions and for a mole of the formula as it's written. A relative one has the largest as 100, and is null where symmetry forbids the line. Brackets give the direction of the field that is absorbed. Only the main shares of the kinetic energy are given.", "The values leave out spin–orbit coupling.", "The remaining notes are on the crystal's structure and ground state.", "The gap in r²SCAN+rVV10 is typically 20 to 30% too narrow, by our tests.", "With spin–orbit coupling a gap in r²SCAN+rVV10 is usually too narrow, so it needn't be nearer the real one than the gap without."], "caution": "Some of these results are doubtful; see the notes after them.", "values": {"infrared_active_lines": 9, "strongest_line_cm-1": 116, "its_intensity_km_per_mol": 271, "total_intensity_km_per_mol": 1025, "highest_polar_longitudinal_frequency_cm-1": 166, "lines": [{"frequency_cm-1": 58, "symmetry": "B2u (∥ b)", "relative_intensity": 3, "raman_active": false, "kinetic_energy": "Pt 64%, Ba 24%"}, {"frequency_cm-1": 60, "symmetry": "B3u (∥ a)", "relative_intensity": 4, "raman_active": false, "kinetic_energy": "Pt 66%, Ba 22%"}, {"frequency_cm-1": 63, "symmetry": "B2u (∥ b)", "relative_intensity": 35, "raman_active": false, "kinetic_energy": "Ba 85%"}, {"frequency_cm-1": 68, "symmetry": "B2g", "relative_intensity": null, "raman_active": true, "kinetic_energy": "Ba 87%"}, {"frequency_cm-1": 71, "symmetry": "B1u (∥ c)", "relative_intensity": 14, "raman_active": false, "kinetic_energy": "Pt 74%, Ba 21%"}, {"frequency_cm-1": 74, "symmetry": "B3u (∥ a)", "relative_intensity": 18, "raman_active": false, "kinetic_energy": "Ba 90%"}, {"frequency_cm-1": 75, "symmetry": "B3g", "relative_intensity": null, "raman_active": true, "kinetic_energy": "Ba 67%, Se 33%"}, {"frequency_cm-1": 97, "symmetry": "B1u (∥ c)", "relative_intensity": 26, "raman_active": false, "kinetic_energy": "Ba 87%"}, {"frequency_cm-1": 101, "symmetry": "Ag", "relative_intensity": null, "raman_active": true, "kinetic_energy": "Ba 88%"}, {"frequency_cm-1": 112, "symmetry": "B2g", "relative_intensity": null, "raman_active": true, "kinetic_energy": "Se 87%", "motion": "stretches Ba–Se"}, {"frequency_cm-1": 116, "symmetry": "B3u (∥ a)", "relative_intensity": 100, "raman_active": false, "kinetic_energy": "Se 65%, Ba 35%", "motion": "stretches Ba–Se"}, {"frequency_cm-1": 120, "symmetry": "B1u (∥ c)", "relative_intensity": 94, "raman_active": false, "kinetic_energy": "Se 62%, Ba 38%", "motion": "stretches Ba–Se"}, {"frequency_cm-1": 127, "symmetry": "B2u (∥ b)", "relative_intensity": 85, "raman_active": false, "kinetic_energy": "Se 63%, Ba 37%", "motion": "stretches Ba–Se"}, {"frequency_cm-1": 129, "symmetry": "Ag", "relative_intensity": null, "raman_active": true, "kinetic_energy": "Se 88%", "motion": "stretches Ba–Se"}, {"frequency_cm-1": 132, "symmetry": "B3g", "relative_intensity": null, "raman_active": true, "kinetic_energy": "Se 67%, Ba 33%", "motion": "stretches Ba–Se"}]}, "structure": {"cell": {"a": 4.607, "b": 6.529, "c": 13.842}, "sites": [["Ba", "2a", 0, 0, 0], ["Ba", "4i", 0, 0, 0.3384], ["Pt", "2d", 0.5, 0, 0.5], ["Se", "4j", 0.5, 0, 0.1685]], "relaxed_in": "r²SCAN+rVV10", "starting_structure": "a calculated one from the Alexandria database"}, "ground_state": {"method": "r²SCAN+rVV10", "program": "dft", "energy_above_hull_meV_per_atom": 68, "magnetic_order": "none"}, "notes_on_the_results": {"notes": ["The second strongest line, at 120 cm⁻¹, is 94% as strong as the strongest, so a small error could make them change places.", "The Born charges, as means over directions and each element's atoms, are 2.52 for Ba, −2.16 for Pt and −2.71 for Se."]}, "run_times": {"this_property": ["r²SCAN+rVV10 finite-difference Γ-point phonons with their ground state (6 atoms, 64 k-points): 29 s on 16 vCPUs (Intel Xeon).", "r²SCAN DFPT permittivity and Born charges with their ground state (6 atoms, 64 k-points, 432-point k-mesh for the density and further k-points of its own for the field's response): 2.2 min on 4 vCPUs (AMD EPYC).", "Together these used 17 vCPU-minutes."]}}